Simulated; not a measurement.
{"formula": "Y2Rh3Ga", "space_group": "R-3m", "property": "relaxed structure and formation energy", "method": {"name": "r²SCAN", "program": "dft", "known_error": "On alloys and other crystals with few anions or none in our tests, it missed measured formation enthalpies by 0.05 eV per atom and volumes by 1.5% on average. Its competing phases and elements may have used any of our builds. Put on one zero, their energies agreed within 0.13 meV per atom in nine of ten, but about one magnetic run in fifty ended in another state."}, "notes": ["A learned potential took the relaxation's first steps, and DFT finished it. No distortion of lower symmetry was looked for, except any that an order of spins or orbitals brings, so the crystal may be unstable against one.", "The hull is built from a list of measured and predicted phases of these elements, in the same method. Most of those were relaxed by a learned potential and then loosely by DFT, which in a few left the potential's cell as it was.", "In our tests the cohesive energies of 22 transition metals missed by 0.4 eV per atom on average, and a compound carries its elements' errors in proportion.", "The states at the Fermi level are averaged over about 0.1 eV.", "The formation energy is relative to hcp Y (ferromagnetic in r²SCAN, unlike the real metal; the moments lower that metal by about 40 meV per Y atom), fcc Rh and α-Ga.", "Our list of phases has no other structure of this formula, so none was compared."], "structure": {"cell": {"a": 5.589, "c": 11.795}, "sites": [["Y", "6c", 0, 0, 0.3695], ["Rh", "9d", 0.5, 0, 0.5], ["Ga", "3a", 0, 0, 0]], "relaxed_in": "r²SCAN", "before_relaxation": {"source": "a calculated one from the Open Quantum Materials Database", "space_group": "R-3m", "cell": {"a": 5.62, "c": 11.948}, "sites": [["Y", "6c", 0, 0, 0.37], ["Rh", "9d", 0.5, 0, 0.5], ["Ga", "3a", 0, 0, 0]]}}, "values": {"formation_energy_eV_per_atom": -0.904, "energy_above_hull_meV_per_atom": 0, "cohesive_energy_eV_per_atom": 5.47, "band_gap_eV": 0.0, "states_at_fermi_level_per_eV_per_atom": 0.45, "unenhanced_sommerfeld_coefficient_mJ_per_K2_per_mol_of_atoms": 1.07, "density_g_per_cm3": 8.68, "volume_Å3_per_atom": 17.73, "magnetic_order": "none", "dimensions_of_bonding": 3, "is_polar": false, "nearest_neighbours_Å": {"Rh–Ga": 2.54, "Y–Rh": 2.89}, "neighbours": {"Y": "9 Rh (3 at 2.89 and 6 at 3.19 Å), 4 Y (1 at 3.08 and 3 at 3.34 Å) and 3 Ga at 3.25 Å", "Rh": "2 Ga at 2.54 Å, 4 Rh at 2.79 Å and 6 Y (2 at 2.89 and 4 at 3.19 Å) [icosahedron]", "Ga": "6 Rh at 2.54 Å and 6 Y at 3.25 Å [icosahedron]"}, "lowest_mixture_of_other_formulas": [{"formula": "YRh2Ga", "space_group": "R-3m", "share_of_atoms": 0.667, "formation_energy_eV_per_atom": -0.894, "structure_is_from": "Alexandria"}, {"formula": "YRh", "space_group": "Pm-3m", "share_of_atoms": 0.333, "formation_energy_eV_per_atom": -0.874, "structure_is_from": "the Materials Project"}], "energy_above_that_mixture_meV_per_atom": -17}, "notes_on_the_results": {"notes": ["The relaxed crystal is itself among the listed phases, one from OQMD.", "No lower state came from starting with parallel spins."]}, "run_times": {"relaxation_and_ground_state": ["The learned potential PET-MAD, first guess at the structure, which DFT may not use (6 atoms): 11 s on 4 vCPUs (AMD EPYC).", "r²SCAN single point, 5 runs (6 atoms): from 6 s (7×7×7 k-mesh, light settings) to 14 s (10×10×10 k-mesh) on 4 vCPUs (AMD EPYC), summing to 48 s.", "r²SCAN relaxation (6 atoms, 500 k-points, 5 steps): 18 s on 4 vCPUs (AMD EPYC).", "r²SCAN single point with band energies (6 atoms, 484 k-points, bands at 247 k-points): 17 s on 4 vCPUs (AMD EPYC).", "Together these used 6.3 vCPU-minutes."]}}